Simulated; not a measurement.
{"formula": "YSi", "space_group": "Cmcm", "property": "relaxed structure and ground state", "method": {"name": "B3LYP", "program": "dft", "in_general": "The crystal is relaxed with density functional theory in a plane-wave PAW code, using B3LYP, a hybrid functional that was fitted to molecules, with a fifth of exact exchange, with spin. DFT starts from a learned potential's guess (PET-MAD or PET-OMat) where that lies near the starting structure, and from the starting structure too where the guess goes far. A few collinear magnetic orders are tried wherever a moment survives, and the relaxation keeps the starting symmetry unless such an order lowers it. All this is at 0 K, for perfectly ordered crystals, without zero-point energy, spin–orbit coupling, a Hubbard U or long-range dispersion forces. Here r²SCAN relaxes each crystal first and searches its magnetic orders. B3LYP then relaxes it again on a coarser k-mesh, and its energy is corrected to the usual mesh by the change that r²SCAN shows between the two. In HSE06, where we tested it, that leaves an error of about 2 meV per atom in an insulator, and up to 20 in a metal. Where both functionals give a crystal no moments and a gap of over 0.15 eV, and r²SCAN shows that the coarser mesh displaces its structure, that is corrected in the same way."}, "notes": ["B3LYP began from r²SCAN's result, and ran on a coarser k-mesh. Its energy is corrected to the usual mesh by the change that r²SCAN shows between the two, which in a metal leaves it uncertain by 5 to 20 meV per atom."], "structure": {"cell": {"a": 4.322, "b": 10.631, "c": 3.852}, "sites": [["Y", "4c", 0, 0.1403, 0.25], ["Si", "4c", 0, 0.4231, 0.25]], "relaxed_in": "B3LYP", "starting_structure": "a calculated one from the Materials Project", "before_relaxation": {"space_group": "Cmcm", "cell": {"a": 4.287, "b": 10.568, "c": 3.834}, "sites": [["Y", "4c", 0, 0.1406, 0.25], ["Si", "4c", 0, 0.4245, 0.25]]}}, "values": {"volume_Å3_per_atom": 22.12, "density_g_per_cm3": 4.39, "formation_energy_eV_per_atom": -0.793, "band_gap_eV": 0.0, "magnetic_order": "none"}, "notes_on_the_results": {"notes": ["Relaxed YSi: space group Cmcm, 4 atoms in the primitive cell, 22.12 Å³ per atom, 4.39 g/cm³", "Neighbours: Y has 7 Si (4 at 2.97, 1 at 3.01 and 2 at 3.16 Å) and 6 Y (2 at 3.55 and 4 at 3.72 Å). Si has 2 Si at 2.53 Å (99° apart) and 7 Y (4 at 2.97, 1 at 3.01 and 2 at 3.16 Å).", "Formation energy: −0.793 eV per atom, from hcp Y (space group P6_3/mmc, antiferromagnetic in the lowest state that our search found in B3LYP, unlike the real metal) and Si (space group Fd-3m).", "Magnetism: no moments. No lower state with moments came from a search in r²SCAN.", "r²SCAN had relaxed the crystal to 21.73 Å³ per atom.", "Band gap (B3LYP): none, so it is a metal."]}, "run_times": {"this_calculation": ["r²SCAN single point, 12 runs: from 2 s (4 atoms, 120 k-points, spin-polarised) to 20 s (8 atoms, 210 k-points, spin-polarised, light settings) on 4 vCPUs, summing to 85 s.", "r²SCAN single point, 2 runs (8 atoms, spin-polarised, light settings): 5 s (256 k-points) and 7 s (192 k-points) on 16 vCPUs (AMD EPYC).", "r²SCAN relaxation (4 atoms, 448 k-points, 5 steps): 7 s on 4 vCPUs (Intel Xeon 6975P-C).", "r²SCAN relaxation (4 atoms, 2,496 k-points, 5 steps): 12 s on 16 vCPUs (Intel Xeon).", "B3LYP relaxation (4 atoms, 256 k-points, 5 steps): 2.8 min on 16 vCPUs (Intel Xeon).", "Together these used 58 vCPU-minutes."]}}